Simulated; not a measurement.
{"formula": "Sr2PtAg2", "space_group": "Cmcm", "property": "orbital make-up of the electronic states", "method": {"name": "r²SCAN, with Löwdin's projections of the states", "program": "our DFT code", "known_error": "In our tests on 61 crystals, our DFT code and VASP agreed within 0.05 eV on a centre and 1 point on a share nine times in ten, but another choice of orbitals often changes a share by 10 to 60% of itself, and typically moves a centre by 0.1 eV, or by 0.3 for an early metal's d and 0.7 for a metal's p."}, "notes": ["Our DFT code projects the states on free atoms' orbitals, made orthogonal by Löwdin's method, and our own script averages over energy, so counts and shares are approximate.", "A shell's centre is the mean energy of the middle 80% of its filled states, over all its element's atoms, and its marks are the means around their 10% and 90% points. Its count includes its share of the bonds, so a formally empty shell has one too.", "Energies are from the Fermi level, and states are counted down to −12 eV. A shell may have gaps between its marks, so its centre is a mean and needn't be a level. Weight in a distant band can pull a mark far out, and the centre too.", "Densities of states are of both spins, and are converged to about 5%, except beside narrow peaks and in dips. Those at the Fermi level are averaged over about 0.1 eV, so beside a steep edge they take in its tail.", "The empty d shell of Sr is projected on for the shares, and not for the counts.", "The d shell of Sr is wide enough to take in part of the neighbours' states, so its weight at the Fermi level can be too high.", "These states are calculated without spin–orbit coupling, which would split Pt 5d."], "caution": "Some of these results are doubtful; see the notes after them.", "structure": {"cell": {"a": 4.414, "b": 14.557, "c": 8.308}, "sites": [["Sr", "8f", 0, 0.1332, 0.0109], ["Pt", "4c", 0, 0.6978, 0.25], ["Ag", "4c", 0, 0.3145, 0.25], ["Ag", "4c", 0, 0.5072, 0.25]], "relaxed_in": "r²SCAN", "starting_structure": "a calculated one from the Alexandria database"}, "values": {"filled_shells": {"Pt 5d": {"electrons_per_atom": 9.5, "centre_eV": -2.6, "lower_mark_eV": -4.1, "upper_mark_eV": -2.0}, "Ag 4d": {"electrons_per_atom": 9.9, "centre_eV": -4.87, "lower_mark_eV": -5.5, "upper_mark_eV": -4.0}}, "states_at_the_fermi_level_per_eV_per_atom": 0.39, "mean_states_per_eV_per_atom_in_ranges_from_the_fermi_level": {"−1.5 to 0 eV": 0.28, "−0.3 to 0 eV": 0.35, "0 to 0.3 eV": 0.43, "0 to 1.5 eV": 0.56}, "shares_at_the_fermi_level_percent": {"Sr 4d": 41, "Pt 5d": 9, "Ag 4d": 3, "the rest": 47}, "states_at_the_fermi_level_per_eV_per_atom_of_its_element": {"Sr 4d": 0.39, "Pt 5d": 0.17, "Ag 4d": 0.033}}, "ground_state": {"method": "r²SCAN", "program": "our DFT code", "energy_above_hull_meV_per_atom": 47, "magnetic_order": "none"}, "notes_on_the_results": {"notes": ["Within 1.5 eV of the Fermi level the density of states, per eV and atom and averaged over about 0.1 eV, is highest (0.80) at +1.25 eV. Within 1.5 eV of the Fermi level it is lowest (0.17) at −1.20 eV.", "The rest of the states lies in shells that aren't named, such as most elements' outer s, or in no orbital, as between the atoms. At the Fermi level it is so large that the named shells are a poor description. Most metals' empty p shells aren't projected on, so their neighbours' counts and shares take in part of that weight."]}, "run_times": {"this_property": ["Our DFT code, r²SCAN single point with density of states, 2 runs (10 atoms, 405 k-points, 2,048-point k-mesh for the density of states): 43 to 65 s each on 16 vCPUs (AMD EPYC).", "Of these, the runs added for the analysis of the shells (methods run: r²SCAN) used 11 vCPU-minutes.", "Of these, the runs added for the analysis of the Fermi level (methods run: r²SCAN) used 17 vCPU-minutes.", "A calculation may also rest on runs that weren't added for it."]}}